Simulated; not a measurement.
{"formula": "GaS", "space_group": "P6_3/mmc", "property": "the elastic constants, and the bulk, shear and Young's moduli", "method": {"name": "small strains, starting from the crystal as relaxed in revPBE+D3", "program": "our DFT code", "run_in": "revPBE+D3", "as_run": ["Our DFT code strained the relaxed crystal, in revPBE+D3."], "by_quantity": ["bulk modulus: revPBE+D3, Hill's mean"], "in_general": "The cell is strained slightly along each independent direction, its atoms are relaxed, and the elastic constants are read from the stresses, in the ground state's own method and magnetic order. The moduli are Hill's means for a dense polycrystal at 0 K. They say how a perfect crystal gives at first, and nothing of when it yields or breaks. Our DFT code, VASP or ABINIT gives the forces and stresses, and our own scripts fit the constants to them. Outside our DFT code they also relax the atoms, and they correct VASP's stress for its cutoff."}, "notes": ["Our DFT code strained the relaxed crystal, in revPBE+D3."], "structure": {"cell": {"a": 3.578, "c": 15.124}, "sites": [["Ga", "4f", "1/3", "2/3", 0.1693], ["S", "4f", "1/3", "2/3", 0.597]], "relaxed_in": "revPBE+D3", "starting_structure": "a measured one from the Crystallography Open Database"}, "values": {"bulk_modulus_in_GPa": 41, "shear_modulus_in_GPa": 26, "Young's_modulus_in_GPa": 64}, "notes_on_the_results": {"notes": ["Elastic constants in GPa (atoms relaxed under strains of about 1%, x along a and y in the plane of a and b): C₁₁ = 114, C₁₂ = 29.7, C₁₃ = 13.2, C₃₃ = 57.7, C₄₄ = 14.0.", "A polycrystal, by Hill's mean: bulk modulus 41.4 GPa, shear modulus 25.9 GPa, Young's modulus 64.3 GPa, Poisson's ratio 0.24."]}, "run_times": {"this_calculation": ["Our DFT code, revPBE+D3 relaxation in a fixed cell for the elastic constants, 5 runs (8 atoms, 128 k-points): from 3 s (1 step) to 27 s (5 steps) on 4 vCPUs (Intel Xeon), summing to 71 s."]}}